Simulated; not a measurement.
{"formula": "Ag2GeSe2S", "space_group": "Cmc2_1", "property": "piezoelectric response", "method": {"name": "r²SCAN+rVV10, from the Berry phases and stresses of strained cells, the Born charges and the vibrations at Γ, at 0 K, with the response to a field in r²SCAN", "program": "our DFT code", "known_error": "In our tests of r²SCAN on three crystals like wurtzite, d₃₃ was 2 to 20% from the measured one, and a soft crystal's coefficients, or those whose electrons' and atoms' parts largely cancel, can be much further off."}, "notes": ["The coefficients are the independent ones of one domain, in Voigt's notation, with x along a and y in the plane of a and b. e is for a held strain, and d for a free crystal. Both change sign in the inverted crystal.", "The remaining notes are on the crystal's structure and ground state.", "r²SCAN+rVV10 puts Cu's and Ag's filled d levels too high, so such a compound's gap is typically 0.6 to 1.1 eV too narrow, and can close."], "structure": {"cell": {"a": 12.096, "b": 7.22, "c": 6.564}, "sites": [["Ag", "8b", 0.1376, 0.1498, 0], ["Ge", "4a", 0, 0.3439, 0.475], ["Se", "8b", 0.1633, 0.1955, 0.3924], ["S", "4a", 0, 0.3657, 0.8344]], "relaxed_in": "r²SCAN+rVV10", "starting_structure": "a calculated one from the Alexandria database"}, "values": {"largest_longitudinal_e_C_per_m2": 0.24, "largest_longitudinal_d_pC_per_N": 5.9, "largest_shear_d_pC_per_N": 14.2, "size_of_hydrostatic_d_pC_per_N": 3.1, "largest_longitudinal_g_mV_m_per_N": 54.6, "largest_thickness_coupling_k2_percent": 0.8, "largest_shear_thickness_coupling_k2_percent": 2.7, "largest_clamped_film_e31f_C_per_m2": 0.25, "largest_harvesting_figure_GPa": 0.58, "e_C_per_m2": {"e15": -0.2, "e24": -0.1, "e31": -0.17, "e32": -0.24, "e33": -0.09}, "d_pC_per_N": {"d15": -14.2, "d24": -9.7, "d31": -1.6, "d32": -2.5, "d33": 1.0}, "elastic_constants_GPa": {"C11": 55.1, "C12": 47.5, "C13": 36.3, "C22": 83.9, "C23": 46.5, "C33": 83.5, "C44": 10.4, "C55": 13.7, "C66": 11.2}}, "ground_state": {"method": "r²SCAN+rVV10", "program": "our DFT code", "energy_above_hull_meV_per_atom": 31, "magnetic_order": "none"}, "repeats": [{"of": "piezoelectricity", "report": ["Piezoelectricity: no result. In r²SCAN+rVV10 the least direct gap is only 0.76 eV, and under 1 eV VASP's response needs more k-points than we give it time for."]}], "notes_on_the_results": {"notes": ["The longitudinal e is largest in size along (x, y, z) = (0.78, 0.00, 0.63), at −0.24 C/m². Of that, +0.08 comes from the electrons with the atoms held, and −0.32 from the atoms' shifts.", "A plate's most nearly longitudinal thickness vibration has a coupling k² of up to 0.8%, with the plate's normal along (x, y, z) = (0.83, 0.00, 0.55). Along it, the static permittivity with the cell held is 12.0, and the stiffness against stretching is 61 GPa. A shear thickness vibration's k² is up to 2.7%, with the normal along a. Its motion is along (x, y, z) = (0.00, 0.00, 1.00), with an e of 0.20 C/m² in size and a stiffness at zero field of 13.7 GPa. The static permittivity along that normal is 11.4.", "In a film that its substrate holds in the plane, the transverse coefficient e₃₁,f, which is the charge on its faces for a stretch in the plane, is up to 0.25 C/m² in size, with the film's normal along (x, y, z) = (0.89, 0.00, 0.46). With that normal, e₃₁,f is +0.25 C/m² for a stretch along (x, y, z) = (−0.46, 0.00, 0.89), against +0.04 for one across that. Of the +0.25, −0.54 comes from the electrons with the atoms held, and +0.79 from the atoms' shifts. The harvesting figure e₃₁,f²/ε is up to 0.58 GPa, with the normal along (x, y, z) = (0.89, 0.00, 0.46), where the film's relative permittivity is 11.9.", "In size, the largest longitudinal d is 5.9 pC/N, along (x, y, z) = (0.83, 0.00, 0.56). The largest voltage coefficient g of a plate with electrodes on its faces, which is d over the free crystal's permittivity, both along its normal, is 54.6 mV m/N, along (x, y, z) = (0.84, 0.00, 0.54). The largest shear coefficient of any cut is 14.2 pC/N in size, with the field along a, and the shear in a plane that contains the field. The hydrostatic coefficient, which is the polarisation that an equal pressure on all sides gives, is 3.1 pC/N in size. For a field along the polar axis, in whichever sense gives the larger result, the least of the three principal strain coefficients is −1.0 pC/N."]}, "run_times": {"this_property": ["Our DFT code, r²SCAN+rVV10 finite-difference Γ-point phonons with their ground state (12 atoms, 120 k-points): 3.8 min on 16 vCPUs (AMD EPYC).", "Our DFT code, r²SCAN DFPT permittivity and Born charges with their ground state (12 atoms, 120 k-points, further k-points of its own for the field's response): 2.2 min on 16 vCPUs (AMD EPYC).", "Our DFT code, r²SCAN+rVV10 single point with Berry-phase polarisation, 7 runs (12 atoms, 7×7×7 k-mesh): 76 s to 2.2 min each on 16 vCPUs (AMD EPYC), summing to 13 min.", "Together these used 5.1 vCPU-hours."]}}